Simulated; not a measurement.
{"formula": "In3SeCl7", "space_group": "P3m1", "property": "spin–orbit splittings at the band edges", "method": {"name": "r²SCAN with spin–orbit coupling", "program": "dft", "known_error": "In our tests on 11 semiconductors with no atom heavier than tellurium, r²SCAN's split-off energies were typically 5% under the measured ones (in Carrier and Wei, arXiv:cond-mat/0403409), while its gaps are usually too narrow, and its spin splittings have had only one test against measurement (Sakano et al., arXiv:1205.3005)."}, "notes": ["The bands, and so the gap, were made self-consistent with spin–orbit coupling, with no atom moved.", "Coordinates of k are in the reciprocal axes of the conventional cell.", "The remaining notes are on the crystal's structure and ground state.", "The gap of a halide in r²SCAN+rVV10 is typically 25 to 35% too narrow, by our tests."], "structure": {"cell": {"a": 7.476, "c": 6.008}, "sites": [["In", "3d", 0.1597, 0.8403, 0], ["Se", "1a", 0, 0, 0.265], ["Cl", "1b", "1/3", "2/3", 0.7534], ["Cl", "3d", 0.494, 0.506, 0.2192], ["Cl", "3d", 0.8373, 0.1627, 0.7496]], "relaxed_in": "r²SCAN+rVV10", "starting_structure": "a calculated one from the Alexandria database"}, "values": {"r²SCAN_gap_without_the_coupling_eV": 3.11, "r²SCAN_gap_with_the_coupling_eV": 3.09, "valence_top_at": "near k = (0.08, 0.08, 0)", "conduction_bottom_at": "Γ", "valence_spin_splitting_meV": 37, "conduction_spin_splitting_meV": 0, "conduction_spin_splitting_coefficient_α_eV_Å": 0.1}, "ground_state": {"method": "r²SCAN+rVV10", "program": "dft", "energy_above_hull_meV_per_atom": 23, "magnetic_order": "none"}, "notes_on_the_results": {"notes": ["Without the coupling, neither edge is a threefold level that lies clear of the other bands, so no split-off energy is given.", "Spins at the valence edge: the band's two branches lie 37 meV apart. The edge lies 0.140 Å⁻¹ from Γ, where time reversal makes them meet, and 37 meV higher than the band there. That is more than the splitting, so the edge has been moved by something else, and no linear coefficient describes it.", "Spins at the conduction edge: the band's two branches lie within 1 meV of each other. Near Γ they part by 2αk, with a linear coefficient α of 0.10 eV Å across [0 0 1] and next to nothing along it. The spins circle round the point at right angles to k, in Rashba's pattern. Their component along any one axis makes up at most 50% of their squared length, with each direction of k weighted by its splitting squared. Rashba's pattern makes up 100% of the spins' squared length, with the same weights."]}, "run_times": {"this_property": ["r²SCAN single point, 2 runs (11 atoms): 9 s (36 k-points) and 15 s (150 k-points) on 4 vCPUs (AMD EPYC).", "r²SCAN single point with band energies, 2 runs (11 atoms, 36 k-points): 12 s (bands at 13 k-points) and 19 s (bands at 55 k-points) on 4 vCPUs (AMD EPYC).", "r²SCAN+SOC single point with band energies (11 atoms, 36 k-points, with a search for the band edges over many further k-points): 25 s on 16 vCPUs (AMD EPYC).", "Together these used 10 vCPU-minutes."]}}